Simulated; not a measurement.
{"property": "how strain changes a point defect's energies", "host": "fluorite-type NiSi2", "formula": "NiSi2", "defect": "Al on a site of Ni", "symbol": "Al_Ni", "method": "Plane-wave PAW DFT, in a supercell of 96 sites with 6×6×6 k-points, Methfessel–Paxton smearing of 0.2 eV and the defect's own symmetry, at 0 K and without vibrations, dispersion or spin–orbit coupling. It started on that site and was rattled and relaxed, and no other site was searched. PBEsol relaxed the atoms to 0.005 eV/Å without strain, and to 0.01 at each strain of the series. r²SCAN and RPBE each moved the atoms again, without strain. Each method has its own lattice and elastic constants, and its cutoff's middle is 390 eV in PBEsol, 570 eV in r²SCAN and 390 eV in RPBE. Each relaxed cell was searched for lower electronic states of that symmetry. A strained one starts from the unstrained structure and magnetic order, so another form may come lower under strain. Dipoles come from the stress less the perfect supercell's, averaged over the defect's own symmetry.", "known_error": "On about 4×4×4 k-points the main method (PBEsol, or RPBE in Fe, Co and Ni) missed 63 measured volumes of solutes and vacancies in elemental metals by just over 25% of their mean size on average, with every clear sign right, which narrowly fails a mark that was set beforehand. It was worst in iron and for both vacancies that were checked, whose contractions came out about twice the measured ones. No compound was checked. The series' departures from straight lines depend on the k-mesh, and are unsure.", "definitions": "Strain and stress are positive in tension. The conventional cell's a lies along x and its b in the plane of x and y, and tensors are listed as xx, yy, zz, yz, xz and xy. The elastic dipole is minus the formation energy's slope in the strain, with the atoms' chemical potentials fixed. The relaxation volume is that energy's slope in the pressure, where 1 Å³ is 6.24 meV/GPa. It's the crystal's change of volume at a fixed number of sites. An atom's listed neighbours are only its nearest, and may leave out bonds that are over about a tenth longer. Under biaxial strain the crystal is a film on the named plane with a free face, and under uniaxial stress a bar along the named direction with free sides, both by linear elasticity.", "notes": [], "host_crystal": {"space_group": "Fm-3m", "a_b_c_Å": {"PBEsol": [5.39, 5.39, 5.39], "r²SCAN": [5.386, 5.386, 5.386], "RPBE": [5.479, 5.479, 5.479]}, "volume_per_atom_Å3": {"PBEsol": 13.05, "r²SCAN": 13.02, "RPBE": 13.7}, "bulk_modulus_GPa": {"PBEsol": 160, "r²SCAN": 162, "RPBE": 138}, "elastic_constants_in_PBEsol_GPa": {"C11": 198, "C12": 141, "C44": 81}}, "structure_in_PBEsol": {"point_group_within_0.04_Å": "m-3m", "in_words": "One Al has 8 Si at 2.47 Å, and lies on a site of Ni, which in the perfect crystal has 8 neighbours at a mean 2.33 Å.", "nearest_atoms_Å": ["Al 0.00 0.00 0.00", "Si 1.43 1.43 1.43", "Si -1.43 1.43 -1.43", "Si -1.43 -1.43 1.43", "Si -1.43 -1.43 -1.43", "Si 1.43 1.43 -1.43", "Si 1.43 -1.43 1.43", "Si 1.43 -1.43 -1.43", "Si -1.43 1.43 1.43"]}, "Bader_charges_and_volumes_in_PBEsol": "Al +1.99 e and 5.2 Å³; the perfect host's Ni -0.98 e and 13.4 Å³; the perfect host's Si +0.49 e and 12.9 Å³", "elastic_dipole_eV": {"PBEsol": [12.6, 12.6, 12.6, 0.0, 0.0, 0.0], "r²SCAN": [13.3, 13.3, 13.3, 0.0, 0.0, 0.0], "RPBE": [11.3, 11.3, 11.3, 0.0, 0.0, 0.0]}, "relaxation_volume_Å3": {"PBEsol": 12.6, "r²SCAN": 13.2, "RPBE": 13.2}, "slopes_of_the_formation_energy": {"meV_per_%_of_biaxial_strain": {"(0 0 1)": {"PBEsol": -72, "r²SCAN": -82, "RPBE": -66}}, "meV_per_%_of_strain_under_uniaxial_stress": {"[1 0 0]": {"PBEsol": -21, "r²SCAN": -24, "RPBE": -19}}}, "agreement_of_the_methods": "Each of the defect's volumes and slopes has 3 methods. Of the 3 that aren't close to zero, they agree on every sign, and their range is a median 19% of the largest size.", "series_in_PBEsol": {"hydrostatic_pressure": {"volume_change_%": [-1.5, 0.0, 1.5], "pressure_GPa": [2.49, 0.0, -2.32], "defect": {"change_in_formation_energy_meV": [190, 0, -187], "mean_distance_from_Al_to_its_8_nearest_Si_Å": [2.455, 2.472, 2.488]}}, "biaxial_strain_on_(0 0 1)": {"strain_%": [-2.0, -1.0, 0.0, 1.0, 2.0], "stress_GPa": [-3.0, -1.44, 0.0, 1.37, 2.76], "volume_change_per_unit_strain": 0.57, "defect": {"change_in_formation_energy_meV": [259, 115, 0, -24, 16], "mean_distance_from_Al_to_its_8_nearest_Si_Å": [2.461, 2.465, 2.472, 2.478, 2.484]}}, "uniaxial_stress_along_[1 0 0]": {"strain_%": [-1.0, 0.0, 1.0], "stress_GPa": [-0.8, 0.0, 0.81], "volume_change_per_unit_strain": 0.17, "defect": {"change_in_formation_energy_meV": [38, 0, -6], "mean_distance_from_Al_to_its_8_nearest_Si_Å": [2.469, 2.472, 2.474]}}}, "run_times": ["PBEsol relaxation, in the DFT code (96 atoms): 17 s on 16 vCPUs (AMD EPYC).", "PBEsol relaxation and search for lower states of the perfect supercell, in the DFT code (96 atoms): 55 s on 16 vCPUs (AMD EPYC).", "PBEsol relaxation and search for lower states, in the DFT code (96 atoms): 127 s on 16 vCPUs (AMD EPYC).", "PBEsol relaxations and searches for lower states under strain of the perfect supercell, in the DFT code, 3 runs (96 atoms): 97 to 246 s each on 16 vCPUs (AMD EPYC).", "PBEsol relaxations and searches for lower states under strain, in the DFT code, 3 runs (96 atoms): 169 to 512 s each on 16 vCPUs (AMD EPYC).", "r²SCAN relaxation and search for lower states of the perfect supercell, in the DFT code (96 atoms): 91 s on 16 vCPUs (AMD EPYC).", "r²SCAN relaxation and search for lower states, in the DFT code (96 atoms): 121 s on 16 vCPUs (AMD EPYC).", "RPBE relaxation and search for lower states of the perfect supercell, in the DFT code (96 atoms): 55 s on 16 vCPUs (AMD EPYC).", "RPBE relaxation and search for lower states, in the DFT code (96 atoms): 62 s on 16 vCPUs (AMD EPYC)."]}